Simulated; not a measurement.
{"formula": "K4AuICl2", "space_group": "P2/m", "property": "electric field gradients and quadrupole couplings", "method": {"name": "r²SCAN+rVV10", "program": "dft", "known_error": "These runs use's own PAW data, which differ from the ground state's."}, "notes": ["The gradients are for atoms at rest. Vzz is the tensor's principal value of largest size. A coupling is the size of eQVzz/h, for the isotope's tabulated quadrupole moment Q (Stone, IAEA, INDC(NDS)-0833, 2021). A site's number counts its element's sites in the structure's order.", "Spin–orbit coupling is left out, which can move the gradients at and beside Au and I. In our tests it moved some heavy elements' by next to nothing, and Bi's in Bi₂Se₃ by over half.", "The remaining notes are on the crystal's structure and ground state.", "In our tests on compounds of Rh, Ir, Pd, Pt or Au with oxygen or a halogen, the gap in r²SCAN+rVV10 was typically 30 to 50% narrower than HSE06's, which may itself be too wide.", "With spin–orbit coupling a gap in r²SCAN+rVV10 is usually too narrow, so it needn't be nearer the real one than the gap without."], "caution": "Some of these results are doubtful; see the notes after them.", "values": {"sites": {"K1": {"Vzz_1e21_V_per_m2": 0.41, "asymmetry": 0.22, "isotope": "39K", "quadrupole_coupling_size_MHz": 0.6, "highest_NQR_line_MHz": 0.302}, "K2": {"Vzz_1e21_V_per_m2": -0.41, "asymmetry": 0.3, "isotope": "39K", "quadrupole_coupling_size_MHz": 0.597, "highest_NQR_line_MHz": 0.303}, "Au": {"Vzz_1e21_V_per_m2": 4.13, "asymmetry": 0.3, "Vzz_axis": "at 53° to its shortest bond (to K)", "isotope": "197Au", "quadrupole_coupling_size_MHz": 54.6, "highest_NQR_line_MHz": 27.7}, "I": {"Vzz_1e21_V_per_m2": -3.47, "asymmetry": 0.95, "isotope": "127I", "quadrupole_coupling_size_MHz": 57.7, "highest_NQR_line_MHz": 15.4}, "Cl1": {"Vzz_1e21_V_per_m2": -0.71, "asymmetry": 0.52, "isotope": "35Cl", "quadrupole_coupling_size_MHz": 1.4, "highest_NQR_line_MHz": 0.731}, "Cl2": {"Vzz_1e21_V_per_m2": -0.93, "asymmetry": 0.52, "isotope": "35Cl", "quadrupole_coupling_size_MHz": 1.83, "highest_NQR_line_MHz": 0.955}}}, "structure": {"cell": {"a": 7.924, "b": 4.581, "c": 8.078, "beta": 109.14}, "sites": [["K", "2m", 0.2351, 0, 0.7235], ["K", "2n", 0.2511, 0.5, 0.2713], ["Au", "1a", 0, 0, 0], ["I", "1e", 0.5, 0.5, 0], ["Cl", "1f", 0, 0.5, 0.5], ["Cl", "1g", 0.5, 0, 0.5]], "relaxed_in": "r²SCAN+rVV10", "starting_structure": "a calculated one from the Alexandria database"}, "ground_state": {"method": "r²SCAN+rVV10", "program": "dft", "energy_above_hull_meV_per_atom": 51, "magnetic_order": "none"}, "notes_on_the_results": {"notes": ["By Löwdin's projections in the DFT code, Au's d orbitals hold 9.96 electrons, and dxy + dx²−y² − (dxz + dyz)/2 − dz² is 0.00, with z along the axis of Vzz. These counts move charge from anions to cations, so they compare only between sites with like neighbours, and to about 0.03 electron. A positive imbalance makes Vzz more positive, but uneven p orbitals, which aren't counted, often outweigh it.", "The gradient at Au is less sure than the known error says. Those of linear gold(I) were 11 to 38% too small, and those of square-planar gold(III) up to 1.9 mm/s off, most of all where the measured one is near zero.", "Where the asymmetry is near 1, Vzz's sign and axis say little."]}, "run_times": {"this_property": ["r²SCAN+rVV10 single point with electric field gradients (8 atoms, 128 k-points): 12 s on 4 vCPUs (Intel Xeon).", "r²SCAN+rVV10 single point (8 atoms, 128 k-points): 49 s on 4 vCPUs (Intel Xeon).", "Together these used 4.1 vCPU-minutes."]}}